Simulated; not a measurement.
{"formula": "CdBr2", "space_group": "R-3m", "property": "Seebeck coefficient against doping and temperature", "of": {"carriers": "holes"}, "method": {"name": "Boltzmann equation at a constant relaxation time, on r²SCAN's bands with spin–orbit coupling and without rVV10", "program": "The DFT code and BoltzTraP2 26.3.1", "known_error": "In our only tests with gaps over 1 eV in r²SCAN, on three oxides and TiCoSb, whose gaps reach 2.2 eV, it fell short of all 14 measured coefficients, typically by a third."}, "notes": ["BoltzTraP2 interpolated the bands from 221 k-points that symmetry leaves distinct, and misses further points near the edges by about 1 meV.", "Each mass is that of one parabolic band with as many holes and the same conductivity or Seebeck coefficient.", "The values without an axis are for grains of all orientations side by side.", "While one sign of carrier conducts, the coefficient depends on how the relaxation time changes with energy, and not on its length. The second set of values has scattering in proportion to the density of states, which in doped crystals missed measurements by more, nearly always falling short, and sometimes had the wrong sign.", "Doping only moves the Fermi level in the static crystal's bands, which is crude at 10²¹ per cm³. Phonon drag and polarons are left out, and whether the crystal can be so doped or so heated isn't calculated.", "The remaining notes are on the crystal's structure and ground state.", "The gap of a halide in r²SCAN+rVV10 is typically 25 to 35% too narrow, by our tests."], "caution": "Some of these results are doubtful; see the notes after them.", "values": {"net_doping_per_cm3": [1e+18, 1e+19, 1e+20, 1e+21], "seebeck_coefficient_microvolt_per_K": {"300 K": [738, 540, 346, 169], "600 K": [820, 622, 424, 228], "900 K": [853, 655, 457, 259]}, "seebeck_coefficient_with_scattering_by_density_of_states_microvolt_per_K": {"300 K": [624, 427, 240, 104], "600 K": [764, 566, 370, 190], "900 K": [822, 624, 427, 235]}, "seebeck_coefficient_by_axis_microvolt_per_K": {"a": {"300 K": [729, 531, 337, 166], "600 K": [819, 621, 423, 229], "900 K": [857, 658, 460, 263]}, "c": {"300 K": [751, 553, 357, 174], "600 K": [821, 622, 424, 227], "900 K": [849, 651, 452, 254]}}, "conductivity_over_relaxation_time_1e18_per_ohm_m_s": {"300 K": [0.019, 0.19, 1.9, 18], "600 K": [0.015, 0.15, 1.5, 15], "900 K": [0.013, 0.13, 1.3, 12]}, "conductivity_over_relaxation_time_by_axis_1e18_per_ohm_m_s": {"a": {"300 K": [0.017, 0.17, 1.6, 14], "600 K": [0.013, 0.13, 1.2, 12], "900 K": [0.011, 0.11, 1.1, 10]}, "c": {"300 K": [0.025, 0.25, 2.5, 24], "600 K": [0.021, 0.21, 2.1, 20], "900 K": [0.017, 0.17, 1.7, 17]}}, "fermi_level_below_the_valence_band_top_eV": {"300 K": [-0.14, -0.08, -0.02, 0.05], "600 K": [-0.36, -0.24, -0.12, 0.01], "900 K": [-0.6, -0.42, -0.24, -0.05]}, "conductivity_mass_in_electron_masses": {"300 K": [1.5, 1.5, 1.5, 1.6], "600 K": [1.8, 1.8, 1.8, 1.9], "900 K": [2.2, 2.2, 2.2, 2.3]}, "seebeck_mass_in_electron_masses": {"300 K": [6.7, 6.7, 6.8, 7.3], "600 K": [6.3, 6.3, 6.3, 6.1], "900 K": [5.4, 5.4, 5.4, 5.2]}, "highest_power_factor_over_relaxation_time_1e10_W_per_m_K2_s": {"300 K": 50, "600 K": 76, "900 K": 83}, "doping_at_that_power_factor_per_cm3": {"300 K": 1e+21, "600 K": 1e+21, "900 K": 1e+21}, "seebeck_coefficient_at_that_power_factor_microvolt_per_K": {"300 K": 169, "600 K": 228, "900 K": 259}, "gap_of_these_bands_eV": 3.35}, "structure": {"cell": {"a": 3.981, "c": 18.869}, "sites": [["Cd", "3a", 0, 0, 0], ["Br", "6c", 0, 0, 0.2503]], "relaxed_in": "r²SCAN+rVV10", "starting_structure": "a calculated one from the Materials Project"}, "ground_state": {"method": "r²SCAN+rVV10", "program": "dft", "energy_above_hull_meV_per_atom": 0, "magnetic_order": "none"}, "notes_on_the_results": {"notes": ["The bands have a gap of 3.35 eV, against a gap of 3.45 eV without spin–orbit coupling.", "Within 0.3 eV of their top, the valence bands have maxima at the zone-boundary point k = (0, 0, 1.5) (one valley), at the zone-boundary point k = (0, 0.5, 1) (3 valleys, 0.01 eV lower) and at Γ (one valley, 0.19 eV lower). Here k is in the reciprocal axes of the conventional cell. Valleys with a barrier of under 15 meV between them count as one.", "The highest power factor is sought among the dopings of 10¹⁷ to 10²¹ per cm³ that give the coefficient the carriers' own sign, and leave the Fermi level within 0.5 eV of the gap. At 300, 600 and 900 K it is still rising at one of those limits."]}, "run_times": {"this_property": ["r²SCAN single point, 2 runs (3 atoms): 5 s (108 k-points) and 6 s (500 k-points) on 4 vCPUs (AMD EPYC).", "r²SCAN single point with band energies, 3 runs (3 atoms, 108 k-points): from 4 s (bands at 35 k-points) to 6 s (bands at 89 k-points) on 4 vCPUs (AMD EPYC), summing to 15 s.", "r²SCAN+SOC single point with band energies, 2 runs (3 atoms, 108 k-points): 7 s (bands at 22 k-points) and 8 s (bands at 58 k-points) on 4 vCPUs (AMD EPYC).", "r²SCAN+SOC single point with band energies (3 atoms, 108 k-points, bands at 173 k-points): 7 s on 16 vCPUs (AMD EPYC).", "BoltzTraP2, band interpolation and Boltzmann transport (3 atoms, 6 bands, 221 irreducible k-points): 7 s on 4 vCPUs (Intel Xeon).", "BoltzTraP2, band interpolation and search for valleys (3 atoms, 6 bands, 221 irreducible k-points): 4 s on 4 vCPUs (Intel Xeon).", "Together these used 5.3 vCPU-minutes."]}}